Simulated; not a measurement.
{"step": "Ni(CH3CH(CH3)NCHCNCH(CH3)CH3)(iPr-dad)* → Ni(iPr-dad)* + CH3CH(CH3)NCHCNCH(CH3)CH3*", "abbreviations": {"iPr-dad": "1,4-diisopropyl-1,4-diazabutadiene, C8H16N2"}, "face": "NiSi₂(111)", "about": "Part of a network of reactions for the thermal atomic layer deposition of NiSi2 on itself. The slab was cut from the crystal at rev-vdW-DF2's lattice (a = 5.437 Å), and is 10.9 Å thick, with its lowest 50% of atoms held and Si outermost. In rev-vdW-DF2 it had the lowest surface energy of 18 endings of 9 low-index faces that aren't polar, each in its smallest cell, at chemical potentials midway between those of the film's equilibria with its two neighbouring solids. In rev-vdW-DF2's tests of this slab with Cl, CO and an adatom, a finer k-mesh than the energies' moved an energy of adsorption by up to 0.02 eV (2.5%), a wider cell (where the site was the same) by 0.009 eV (1.1%), and more held layers by 0.01 eV (1.2%), where the percentages are of those energies' mean size.", "method": "Plane-wave PAW DFT in our DFT code. rev-vdW-DF2 made the structures and vibrations, from starts that learned potentials proposed, and r²SCAN+rVV10, optB88-vdW and RPBE are single points on those structures. optB88-vdW is close kin to rev-vdW-DF2, so their agreement shows little, and RPBE has no dispersion, so it binds large fragments too weakly. A star marks what is adsorbed. Each fragment is alone in its cell on a clean face, where a film that grows is crowded and rough. Energies are electronic, with no zero-point energy unless they say so. The slab is Ni48Si96, with its lowest 72 atoms held, in a cell of 1.54 nm² by 30 Å, with a dipole correction. Its k-mesh is 2×2 shifted for structures and 2×2 shifted for energies, which are extrapolated from a Gaussian smearing of 0.2 eV. Each energy had a search for lower electronic states. rev-vdW-DF2's also tested for a magnet, and the other methods have spin only where it found one. Wavenumbers are with the slab held still, so by the reduced mass the stretch of a bond to one of its atoms is too low, by up to about half where that atom is much the lighter. Reactants and products are each at their lowest found, and apart, from runs that aren't among those timed here. Atoms count as bonded within 1.22 times the sum of their covalent radii plus 0.1 Å, and hollows of different stacking aren't told apart.", "search": "The learned potential PET-MAD began 32 scans, and refined the lowest, which it also tried at 24 other places. Another learned potential climbed from 32 copies of the lowest tops. DFT tried 3 of the lowest paths, and a lower one may exist. Moves between sites and conformers are taken to be faster than the step. One calculator jumped between all these structures, which is the likely cause of any warning on its trajectory's energy.", "known_errors": ["Against 15 barriers of small molecules on Ru, Rh, Ir and NiAl, derived from measurements (three are those of functionals that match molecular beams, one of them RPBE), the mean absolute error was 0.41 eV (46% of the mean size) in rev-vdW-DF2, 0.50 (55%) in r²SCAN+rVV10, 0.35 (39%) in optB88-vdW and 0.16 (18%) in RPBE. On average rev-vdW-DF2 put the 7 from the gas 0.56 eV (77%) too low, the 5 splittings on the surface 0.29 eV (31%) too low and the 3 recombinations 0.28 eV (22%) too high. In rev-vdW-DF2, 29 differences between them of over 0.2 eV (0.87 on average) were 58% off, and 86% had the right sign. So rev-vdW-DF2 missed our pass mark (0.2 eV and 25%, with differences under 50% off and 85% right in sign). RPBE met it. Trends between faces are barely tested. No measured case had a halogen, a precursor or a large ligand, or was on Mo or a silicide.", "In all 26 whole reactions that were checked against tabulated enthalpies (of metal halides, carbonyls and RuO₄), all four methods put the way from the gaseous precursor to the film too far uphill, by a mean 1.6 to 1.9 eV a molecule (47% to 57% of the mean size). Their spread doesn't show this error, and how it's shared among the steps is unknown.", "A random 162 steps were searched again on PET-MAD alone, about three times as hard and from another seed. In rev-vdW-DF2 its top was over 0.1 eV lower (about 14% of a typical barrier) in 24, and that much higher in 11. Only 10 of the lower ones were converged saddles that lead to the products, and those were at most 0.5 eV lower.", "As a test of the program alone, VASP made r²SCAN+rVV10 single points on the same structures for 1099 steps of smaller fragments without spin. Its barriers differed from our DFT code's by a mean 0.004 eV (0.6% of their mean size), and by at most 0.03."], "outcome": "The top is a saddle that was converged on DFT's forces, with a negative curvature along its mode. DFT relaxations from its two sides gave the structures before and after it. Those could stop at 0.05 eV/Å, so either may be a shelf and no true minimum.", "top_above_the_reactants_eV": {"r²SCAN+rVV10": 1.13, "optB88-vdW": 0.97, "RPBE": 1.19}, "reaction_energy_eV": {"rev-vdW-DF2": -0.61, "r²SCAN+rVV10": -0.71, "optB88-vdW": -0.45, "RPBE": -0.76, "range": "0.31 eV, 49% of their mean size (0.26 eV without RPBE)", "signs": "agree"}, "rates": {"about": "By transition-state theory, at kT/h over the highest in free energy of the top and the two sides, with no tunnelling, diffusion or count of equivalent paths. Where two fragments meet, a constant is per site, and is to be multiplied by both coverages. The adsorbate's atoms vibrate harmonically on a rigid slab, with imaginary modes and those under 50 cm⁻¹ raised to that, which understates the entropy of what is loosely bound.", "°C": [200, 300, 400], "forward": {"rev-vdW-DF2_zero_point_change_to_the_top_eV": -0.02, "rev-vdW-DF2_prefactor_over_the_top_at_300_°C_per_s": "4.0e+12", "log10_rate_constant_per_s": {"rev-vdW-DF2": [2.3, 4.1, 5.4], "r²SCAN+rVV10": [0.7, 2.8, 4.3], "optB88-vdW": [2.5, 4.3, 5.5], "RPBE": [0.1, 2.3, 3.9], "range": [2.4, 2.0, 1.6], "range_without_RPBE": [1.8, 1.5, 1.2]}}, "backward": {"rev-vdW-DF2_zero_point_change_to_the_top_eV": -0.05, "rev-vdW-DF2_prefactor_over_the_top_at_300_°C_per_s": "4.6e+12", "log10_rate_constant_per_s": {"rev-vdW-DF2": [-3.9, -1.0, 1.1], "r²SCAN+rVV10": [-6.4, -3.1, -0.7], "optB88-vdW": [-1.9, 0.7, 2.5], "RPBE": [-7.7, -4.1, -1.6], "range": [5.8, 4.8, 4.1], "range_without_RPBE": [4.5, 3.8, 3.2]}}}, "in_rev-vdW-DF2": {"apart": {"Ni(CH3CH(CH3)NCHCNCH(CH3)CH3)(iPr-dad)*": "Ni to 1 Ni and 1 Si; N to 1 Si (×3); C to 1 Ni and 1 Si", "Ni(iPr-dad)*": "Ni to 2 Ni and 4 Si; N to 1 Si (×2)", "CH3CH(CH3)NCHCNCH(CH3)CH3*": "N to 1 Si (×2); C to 1 Ni and 1 Si"}, "along_the_path": {"before": {"eV_against_the_top_on_the_structures_mesh": -0.62, "parting_Ni1–N42_Å": 1.94, "bonded": "Ni to 1 Ni and 2 Si; N to 1 Si (×3); C to 1 Ni and 1 Si"}, "top": {"eV_against_the_top_on_the_structures_mesh": 0.0, "parting_Ni1–N42_Å": 2.69, "bonded": "Ni to 1 Ni and 3 Si; N to 1 Si (×4); C to 1 Ni and 1 Si"}, "after": {"eV_against_the_top_on_the_structures_mesh": -0.6, "parting_Ni1–N42_Å": 3.2, "bonded": "Ni to 1 Ni and 3 Si; N to 1 Si (×4); C to 1 Ni and 1 Si"}}, "at_the_top": {"bonds_to_the_slab_Å": {"Ni1–Si(s)": [2.21, 2.5, 2.72], "Ni1–Ni(s)": [2.35], "N12–Si(s)": [1.87], "N17–Si(s)": [1.87], "N38–Si(s)": [1.79], "C39–Si(s)": [1.94], "C39–Ni(s)": [2.06], "N42–Si(s)": [2.31]}, "own_bonds_Å": {"C2–C6": 1.53, "C6–C8": 1.53, "Ni1–N12": 2.2, "C6–N12": 1.5, "N12–C13": 1.42, "C13–C15": 1.35, "Ni1–N17": 2.08, "C15–N17": 1.42, "N17–C18": 1.5, "C18–C20": 1.52, "C18–C24": 1.53, "C28–C32": 1.53, "C32–C34": 1.52, "C32–N38": 1.47, "N38–C39": 1.44, "C39–C40": 1.49, "C40–N42": 1.29, "N42–C43": 1.49, "C43–C45": 1.53, "C43–C49": 1.53}, "bader_charge_e": -2.75, "bader_charges_e": {"Ni1": 0.13, "C2": 0.02, "C6": 0.31, "C8": 0.01, "N12": -1.34, "C13": 0.3, "C15": 0.31, "N17": -1.35, "C18": 0.32, "C20": 0.02, "C24": 0.01, "C28": 0.02, "C32": 0.36, "C34": 0.01, "N38": -1.34, "C39": -0.38, "C40": 0.61, "N42": -1.15, "C43": 0.33, "C45": 0.03, "C49": 0.01}, "work_function_eV": {"clean": 4.74, "with_it": 3.42}, "d_band_centre_of_the_bonded_atoms_when_clean_eV": -2.66, "largest_move_of_a_slab_atom_Å": 0.21, "wavenumbers_cm-1": "168i 51 62 67 72 82 85 92 97 100 105 114 123 137 138 158 162 164 184 193 197 211 217 221 224 229 233 244 247 252 254 257 276 278 295 309 335 378 381 392 408 416 424 428 486 489 524 526 558 610 632 691 715 750 809 818 836 844 875 883 896 897 899 901 907 912 914 921 922 926 936 955 980 1006 1033 1075 1102 1103 1106 1115 1123 1130 1133 1143 1146 1149 1154 1155 1225 1270 1299 1302 1304 1305 1310 1328 1336 1339 1342 1343 1344 1347 1360 1363 1363 1364 1368 1416 1418 1423 1425 1426 1428 1430 1431 1436 1438 1439 1444 1449 1450 1452 1453 1514 1598 2855 2914 2921 2927 2930 2934 2935 2938 2940 2941 2944 2947 2959 2998 2998 3000 3001 3002 3002 3003 3003 3005 3006 3010 3014 3016 3022 3035 3036 3041 3057", "structure_Å": "Ni1 0.00 0.00 1.39; C2 2.26 -0.38 4.31; H3 2.69 -1.19 4.92; H4 1.17 -0.52 4.25; H5 2.44 0.57 4.82; C6 2.89 -0.38 2.91; H7 2.84 -1.40 2.49; C8 4.35 0.04 2.98; H9 4.82 0.03 1.99; H10 4.91 -0.67 3.62; H11 4.48 1.04 3.42; N12 2.07 0.46 1.97; C13 1.93 1.80 2.43; H14 2.83 2.30 2.80; C15 0.76 2.47 2.46; H16 0.76 3.49 2.84; N17 -0.46 1.94 1.99; C18 -1.65 2.25 2.84; H19 -2.51 1.92 2.23; C20 -1.61 1.43 4.12; H21 -0.71 1.68 4.72; H22 -1.58 0.36 3.88; H23 -2.50 1.63 4.74; C24 -1.83 3.75 3.12; H25 -1.09 4.13 3.83; H26 -2.83 3.92 3.54; H27 -1.76 4.34 2.19; C28 -5.41 -1.92 3.40; H29 -6.33 -1.93 2.78; H30 -5.69 -1.77 4.45; H31 -4.93 -2.90 3.31; C32 -4.49 -0.79 2.94; H33 -3.58 -0.80 3.59; C34 -5.17 0.57 3.08; H35 -5.42 0.76 4.14; H36 -4.52 1.39 2.73; H37 -6.10 0.60 2.49; N38 -4.05 -0.99 1.55; C39 -3.38 -2.20 1.18; C40 -2.38 -2.74 2.14; H41 -2.66 -3.65 2.71; N42 -1.20 -2.23 2.29; C43 -0.28 -2.79 3.32; H44 0.69 -2.32 3.11; C45 -0.76 -2.38 4.72; H46 -0.03 -2.69 5.47; H47 -1.72 -2.86 4.95; H48 -0.90 -1.29 4.80; C49 -0.08 -4.31 3.26; H50 0.65 -4.60 4.03; H51 0.31 -4.62 2.28; H52 -1.01 -4.86 3.46; Ni(s) 0.35 0.25 -0.92; Si(s) -0.67 -1.68 0.11; Si(s) 2.41 0.23 0.15; Si(s) -0.77 2.02 0.14; Si(s) -4.14 0.07 0.11; Ni(s) -2.87 -1.76 -0.76; Si(s) -4.17 -3.58 0.08"}}, "run_times": ["a search for a fragment's poses with the learned potential PET-MAD (196 atoms): 2,392 s on 16 vCPUs (AMD EPYC).", "a search for a step's saddles with the learned potential PET-MAD (196 atoms): 3,666 s on 16 vCPUs (AMD EPYC).", "rev-vdW-DF2 search for a saddle and its ends in our DFT code, with the learned potential PET-MAD choosing the steps, 2 runs (196 atoms): 369 to 4,245 s each on 16 vCPUs (AMD EPYC, Intel Xeon).", "rev-vdW-DF2 relaxation of a slab in our DFT code (144 atoms): 56 s on 16 vCPUs (AMD EPYC).", "rev-vdW-DF2 single point on a slab in our DFT code, with a search for lower electronic states, 3 runs (144 to 196 atoms): 43 to 863 s each on 16 vCPUs (AMD EPYC, Intel Xeon).", "r²SCAN+rVV10 single point on a slab in our DFT code, with a search for lower electronic states, 2 runs (144 to 196 atoms): 229 to 264 s each on 16 vCPUs (AMD EPYC).", "optB88-vdW single point on a slab in our DFT code, with a search for lower electronic states, 2 runs (144 to 196 atoms): 49 to 147 s each on 16 vCPUs (AMD EPYC, Intel Xeon).", "RPBE single point on a slab in our DFT code, with a search for lower electronic states, 2 runs (144 to 196 atoms): 35 to 211 s each on 16 vCPUs (AMD EPYC, Intel Xeon).", "searches for saddles and their ends with a learned potential, and not DFT (196 atoms): 15 s on one shared H100.", "rev-vdW-DF2 force constants of an adsorbate by finite differences in our DFT code, 9 runs (196 atoms): 1,158 to 6,041 s each on 16 vCPUs (AMD EPYC, Intel Xeon)."]}